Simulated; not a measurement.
{"formula": "Cs3Li2GaMo4O16", "space_group": "I-42d", "property": "effective masses", "method": {"name": "r²SCAN without spin–orbit coupling or phonons, as the bare bands' conductivity masses, averaged over each edge's carriers at 300 K", "program": "The DFT code and BoltzTraP2 26.3.1"}, "notes": ["A carrier's mass is the harmonic mean over directions.", "The distance to the next band is the least at one k-point, among the states within 0.1 eV of the edge.", "A density-of-states mass gives the effective density of states at 300 K, and can lie under the conductivity mass where a band isn't parabolic.", "Values are capped at 50 mₑ. A heavier mass is only rough, and the interpolation's noise can make it far too light.", "Coordinates of k are in the reciprocal axes of the conventional cell.", "The remaining notes are on the crystal's structure and ground state.", "In a wide-gap oxide of Ti, V, Nb, Ta, Mo or W, the gap in r²SCAN is typically 0 to 15% below the measured edge of absorption, by our tests."], "caution": "Some of these results are doubtful; see the notes after them.", "structure": {"cell": {"a": 12.19, "c": 12.201}, "sites": [["Cs", "4a", 0, 0, 0], ["Cs", "8d", 0.3634, 0.25, 0.125], ["Li", "8d", 0.8757, 0.25, 0.125], ["Ga", "4b", 0, 0, 0.5], ["Mo", "16e", 0.0975, 0.1507, 0.2779], ["O", "16e", 0.0316, 0.6594, 0.0344], ["O", "16e", 0.071, 0.681, 0.4456], ["O", "16e", 0.084, 0.589, 0.6642], ["O", "16e", 0.1583, 0.2196, 0.9621]], "relaxed_in": "r²SCAN", "starting_structure": "a calculated one from the Materials Project"}, "values": {"electron_mass_mₑ": 4.0, "electron_masses_by_direction_mₑ": {"in the ab plane": 5.8, "along c": 2.4}, "electron_density_of_states_mass_mₑ": 3.4, "effective_density_of_conduction_states_at_300_K_per_cm3": 1.6e+20, "conduction_bottom_at": "Γ", "distance_to_the_next_conduction_band_eV": 0.01, "hole_mass_mₑ": "over 50", "hole_masses_by_direction_mₑ": {"in the ab plane": 41, "along c": "over 50"}, "hole_density_of_states_mass_mₑ": 27, "effective_density_of_valence_states_at_300_K_per_cm3": 3.4e+21, "valence_top_at": "zone-boundary point k = (0.5, 0, 0.5)", "distance_to_the_next_valence_band_eV": 0.0}, "ground_state": {"method": "r²SCAN", "program": "dft", "energy_above_hull_meV_per_atom": 2, "magnetic_order": "none"}, "notes_on_the_results": {"notes": ["The valence band comes within 0.02 eV of its top at Γ too.", "Holes, whose edge lies at the zone-boundary point k = (0.5, 0, 0.5): 40.6 mₑ in the ab plane and 290 along c, with a harmonic mean of 57. Their band comes within 0.02 eV of that edge at Γ, where the gap counts as direct. Their density-of-states mass, with all bands and valleys, is 26.6 mₑ. At the edge's own wavevector, the next band lies 0.03 eV lower. Among the states within 0.1 eV of the edge, that vertical distance falls to zero."], "on_the_method": {"known_error": "We have no test on bands as narrow as its electrons' and holes', whose masses depend strongly on the functional, and whose real carriers often hop as small polarons."}}, "run_times": {"this_property": ["r²SCAN single point with band energies, 5 runs (52 atoms, 16 k-points): from 18 s (bands at 13 k-points) to 7.5 min (bands at 320 k-points) on 16 vCPUs (AMD EPYC), summing to 18 min.", "BoltzTraP2, band interpolation and Boltzmann transport (52 atoms, 34 bands, 121 irreducible k-points): 7 s on 4 vCPUs (Intel Xeon).", "Together these used 4.8 vCPU-hours."]}}